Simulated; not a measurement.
{"formula": "C2H8ONI", "space_group": "P-1", "property": "band gap", "method": {"name": "HSE06, without phonons or spin–orbit coupling, but for the values that name the coupling", "program": "dft", "known_error": "In our tests on crystals of molecules or rare-gas atoms, HSE06's gap was 2 to 4.6 eV narrower than our G₀W₀'s and 3.8 narrower than one measured band gap, though 0.3 above one edge of absorption."}, "notes": ["The change that spin–orbit coupling makes to the gap is from HSE06 made self-consistent with it.", "Coordinates of k are in the reciprocal axes of the conventional cell."], "values": {"band_gap_eV": 5.31, "gap_type": "indirect, but nearly direct", "valence_top_at": "zone-boundary point k = (0, 0.5, 0.5)", "conduction_bottom_at": "Γ", "least_direct_gap_eV": 5.32, "least_direct_gap_at": "Γ", "band_gap_with_spin_orbit_eV": 5.11, "gap_type_with_spin_orbit": "direct, or nearly so", "least_direct_gap_with_spin_orbit_eV": 5.11}, "structure": {"cell": {"a": 4.616, "b": 7.452, "c": 8.106, "alpha": 85.34, "beta": 78.1, "gamma": 77.47}, "sites": [["C", "2i", 0.0635, 0.1897, 0.0856], ["C", "2i", 0.1249, 0.3536, 0.1604], ["H", "2i", 0.0136, 0.766, 0.0328], ["H", "2i", 0.0806, 0.541, 0.8064], ["H", "2i", 0.0696, 0.9991, 0.7489], ["H", "2i", 0.1007, 0.2437, 0.4084], ["H", "2i", 0.2702, 0.0845, 0.0565], ["H", "2i", 0.2918, 0.414, 0.0705], ["H", "2i", 0.2842, 0.4163, 0.3651], ["H", "2i", 0.4578, 0.2108, 0.2907], ["O", "2i", 0.1653, 0.8867, 0.8038], ["N", "2i", 0.2491, 0.3004, 0.3166], ["I", "2i", 0.3599, 0.756, 0.3353]], "relaxed_in": "r²SCAN+rVV10", "starting_structure": "a measured one from the Crystallography Open Database"}, "ground_state": {"method": "r²SCAN+rVV10", "program": "dft", "energy_above_hull_meV_per_atom": 100, "band_gap_eV": 4.64, "band_gap_with_spin_orbit_eV": 4.46, "magnetic_order": "none"}, "run_times": {"this_property": ["HSE06 single point with band energies, 2 runs (26 atoms): 12 s (16 k-points, bands at 2 k-points) and 17 s (24 k-points, bands at 4 k-points) on 16 vCPUs (AMD EPYC).", "HSE06+SOC single point with band energies (26 atoms, 16 k-points, bands at 2 k-points): 72 s on 16 vCPUs (AMD EPYC).", "Together these used 27 vCPU-minutes."]}}